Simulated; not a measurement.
{"formula": "FePt5Sb", "space_group": "P4/mmm", "property": "magnetic moments under pressure", "method": {"name": "r²SCAN, from cells of slightly less and more volume with the shape and atoms relaxed, at 0 K", "program": "dft", "known_error": "In our tests of r²SCAN on three strongly magnetic metals, the net moment's fall with pressure was within 12% of the measured one in two of them, but three times too small in YFe₂, and in 29 crystals whose d ln m/d ln V was 1 or more, another meta-GGA found no magnetic order in half, and typically differed by a factor of two in the rest."}, "notes": ["The values leave out spin–orbit coupling.", "The remaining notes are on the crystal's structure and ground state.", "r²SCAN can give a metal moments that are too large, or that the real one lacks, and can choose the wrong order."], "values": {"log_moment_slope_with_log_volume": 0.38, "hydrostatic_bulk_modulus_GPa": 201}, "structure": {"cell": {"a": 3.941, "c": 7.527}, "sites": [["Fe", "1a", 0, 0, 0], ["Pt", "1c", 0.5, 0.5, 0], ["Pt", "4i", 0, 0.5, 0.2538], ["Sb", "1d", 0.5, 0.5, 0.5]], "relaxed_in": "r²SCAN", "starting_structure": "a calculated one from the Alexandria database"}, "ground_state": {"method": "r²SCAN", "program": "dft", "energy_above_hull_meV_per_atom": 0, "magnetic_order": "antiferromagnetic"}, "notes_on_the_results": {"notes": ["With 2% less and more volume (steps of 0.02 in ln V), and the shape and atoms relaxed, in the same magnetic order, the pressure changes by +4.25 and −3.80 GPa, which is a bulk modulus of 201 GPa. Each 1% of volume changes a by 0.35% and c by 0.30%.", "The integral of the spin density's size, which is 0.69 μB per atom, changes by −0.72% when squeezed and by +0.80% when stretched, so d ln m/d ln V is 0.38."]}, "run_times": {"this_property": ["r²SCAN relaxation in a fixed cell, 7 runs (14 atoms, 392 k-points, spin-polarised): from 15 s (1 step) to 63 s (3 steps) on 16 vCPUs, summing to 4.5 min."]}}